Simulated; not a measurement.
{"formula": "KF", "space_group": "Pm-3m", "property": "lattice thermal conductivity", "of": {"temperature_K": 300}, "method": {"name": "the phonons' Boltzmann equation with three-phonon, four-phonon and isotope scattering, and wave-like tunnelling between branches, on forces from r²SCAN", "program": "The DFT code, phono3py 4.13 and FourPhonon 1.3, with our own scripts for the force constants", "known_error": "In our tests near 300 K, some in PBEsol, crystals that were too anharmonic for this method or had imaginary modes came out at 0.3 to 4 times the measured value."}, "notes": ["Wavevectors q are in the reciprocal axes of the conventional cell.", "The remaining notes are on the crystal's structure and ground state.", "A real form can lie above another if it is made at high pressure or temperature. DFT can also misrank two forms, as r²SCAN puts rutile above anatase, and hcp Co above bcc.", "The gap of a halide in r²SCAN is typically 25 to 35% too narrow, by our tests."], "caution": "Some of these results are doubtful; see the notes after them.", "structure": {"cell": {"a": 3.179}, "sites": [["K", "1a", 0, 0, 0], ["F", "1b", 0.5, 0.5, 0.5]], "relaxed_in": "r²SCAN", "starting_structure": "a calculated one from the Materials Project"}, "values": {"conductivity_W_per_m_K": null}, "ground_state": {"method": "r²SCAN", "program": "dft", "energy_above_hull_meV_per_atom": 57, "magnetic_order": "none"}, "notes_on_the_results": {"notes": ["The conductivity isn't settled, since at 300 K the calculated widths of its phonons are on average 9.2% of their frequencies, and we trust this perturbation theory only up to 8%. The fitted force constants give no imaginary phonon.", "The solution itself came to 3.45 W/(m K), as a mean over directions. That and the figures below may be far off, and count as no values. In our tests, crystals that were too anharmonic mostly came out at 0.4 to 0.9 times their measured conductivities, but CuI at 4 times. The force constants were fitted to the forces in 72 randomly displaced supercells, with Born charges found by perturbation theory with r²SCAN.", "The heat capacity is 2.43 MJ/(m³ K). In displacements as large as classical thermal motion's, the cubic forces are 22% of the harmonic ones. The strongest bonds set that figure, which says little of a loosely held atom. Over all the modes, most of which carry little heat, the phonons' widths are on average 9.2% of their frequencies. Four-phonon collisions make 28% of the scattering of those that carry the heat.", "Half of the heat is carried by phonons below 103 cm⁻¹, and nine tenths below 181, in a spectrum that reaches 323. Half is carried by free paths of over 3.6 nm, in modes that hold 5.2% of the heat capacity. Half is carried by phonons that are faster than 3.3 km/s, and half by those that live longer than 1.0 ps. These medians follow whichever modes still carry the heat, so more scattering can raise them.", "By frequency, 15% of the heat is carried below 40 cm⁻¹, and from there, in steps of 20 cm⁻¹, the shares are 8, 9, 17, 13, 11, 8, 7 and 7%, with 4% above 200. By branch, counted from the lowest at each wavevector, they are 19, 34, 29, 7, 8 and 2%.", "These are the 8 modes with the largest shares of the heat on this mesh of 9,261 wavevectors, each with its number of equivalent wavevectors, its frequency, speed and lifetime, and their joint share: branch 3 at q = (1/21, 0, 0), ×6, 29 cm⁻¹, 5.8 km/s, 28 ps, 4.5%; branch 2 at q = (1/21, 1/21, 0), ×12, 28 cm⁻¹, 3.9 km/s, 27 ps, 3.3%; branch 3 at q = (1/21, 1/21, 0), ×12, 34 cm⁻¹, 4.7 km/s, 7.6 ps, 1.4%; branch 2 at q = (2/21, 1/21, 0), ×24, 34 cm⁻¹, 4.6 km/s, 5.2 ps, 1.4%; branch 2 at q = (2/21, 2/21, 1/21), ×24, 55 cm⁻¹, 3.7 km/s, 8.4 ps, 1.3%; branch 3 at q = (1/7, 1/21, 0), ×24, 87 cm⁻¹, 5.4 km/s, 3.9 ps, 1.3%; branch 3 at q = (2/21, 1/21, 0), ×24, 59 cm⁻¹, 5.6 km/s, 3.4 ps, 1.3%; branch 2 at q = (2/21, 2/21, 0), ×12, 55 cm⁻¹, 3.7 km/s, 15 ps, 1.2%. The modes nearest Γ also stand for the longer waves that the mesh misses, so their shares, and those of the lowest frequencies, depend on the mesh. The four-phonon rates are sampled at random, so the lifetime and share of a mode that is scattered mostly that way can be far off.", "It would be 43% higher without four-phonon scattering, the same with one isotope of each element, and the same by relaxation times, which treat every collision as resisting the flow. Tunnelling between modes gives 8% of it, or 0.26 W/(m K), which is left out of the shares of the heat above. Our own correction for the longest sound waves, which phono3py's mesh samples poorly, gives 4% of the conductivity. In grains of 100 nm, whose walls scatter every phonon, it is 3.08 W/(m K), or 89% as much. That includes 0.26 W/(m K) of tunnelling, which was calculated again with the walls' scattering added to the modes' widths. Of the heat in those grains, tunnelling aside, half is carried below 111 cm⁻¹ and nine tenths below 183, and the lowest three branches carry 81%. Tunnelling isn't calculated again for the mean values without four-phonon scattering and with one isotope of each element, but is held at 0.26 W/(m K).", "By the fitted force constants, the lowest optical mode at Γ is 164 cm⁻¹, with 67% of its kinetic energy on F and 33% on K; and the lowest mode of the waves that double the cell, at M, is 60 cm⁻¹, with 100% of its kinetic energy on K. A mode can be low because its atoms are heavy, so these shares needn't show which atom is held most loosely.", "At 300 K its phonons are strongly damped. Heat then also shifts their frequencies, which is left out, and can change the value by a third or more.", "A separate calculation of its harmonic spectrum, by frozen waves, found no imaginary mode at its own wavevectors.", "The remaining notes are on the crystal's structure and ground state.", "The crystal lies 57 meV per atom above another structure of this formula, a measured one (COD 9008652) in space group Fm-3m."]}, "run_times": {"this_property": ["Drawing of randomly displaced supercells: 1 s on 4 vCPUs (AMD EPYC).", "r²SCAN single point, 76 runs: from 5 s (20 atoms, 12 k-points) to 24 s (30 atoms, 18 k-points) on 4 vCPUs (AMD EPYC), summing to 11 min.", "r²SCAN DFPT permittivity and Born charges with their ground state (2 atoms, 256 k-points, further k-points of its own for the field's response): 7 s on 4 vCPUs (AMD EPYC).", "phono3py and FourPhonon, phonon Boltzmann transport with three-phonon scattering and randomly sampled four-phonon processes, after a fit of force constants to given forces (2 atoms, 9,261 three-phonon q-points): 4.0 min on 16 vCPUs (AMD EPYC).", "Together these used 1.8 vCPU-hours."]}}